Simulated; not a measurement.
{"formula": "V2MoB4", "space_group": "Immm", "property": "electric field gradients and quadrupole couplings", "method": {"name": "r²SCAN", "program": "our DFT code", "known_error": "In our tests on 74 crystals, 83 quadrupole couplings of various elements lay typically 10% from the measured ones, and within 25% four times in five, though small ones can be far off."}, "notes": ["The gradients are for atoms at rest. Vzz is the tensor's principal value of largest size. A coupling is the size of eQVzz/h, for the isotope's tabulated quadrupole moment Q (Stone, IAEA, INDC(NDS)-0833, 2021). A site's number counts its element's sites in the structure's order."], "caution": "Some of these results are doubtful; see the notes after them.", "structure": {"cell": {"a": 3.009, "b": 3.087, "c": 13.321}, "sites": [["V", "4i", 0, 0, 0.1873], ["Mo", "2b", 0, 0.5, 0.5], ["B", "4i", 0, 0, 0.359], ["B", "4j", 0.5, 0, 0.4313]], "relaxed_in": "r²SCAN", "starting_structure": "a calculated one from the Alexandria database"}, "values": {"sites": {"V": {"Vzz_1e21_V_per_m2": -0.94, "asymmetry": 0.08, "isotope": "51V", "quadrupole_coupling_size_MHz": 1.19, "highest_NQR_line_MHz": 0.254}, "Mo": {"Vzz_1e21_V_per_m2": 4.6, "asymmetry": 0.5, "isotope": "95Mo", "quadrupole_coupling_size_MHz": 2.45, "highest_NQR_line_MHz": 0.702}, "B1": {"Vzz_1e21_V_per_m2": 0.16, "asymmetry": 0.98, "isotope": "11B", "quadrupole_coupling_size_MHz": 0.153, "highest_NQR_line_MHz": 0.088}, "B2": {"Vzz_1e21_V_per_m2": 0.16, "asymmetry": 0.04, "Vzz_axis": "along a", "isotope": "11B", "quadrupole_coupling_size_MHz": 0.157, "highest_NQR_line_MHz": 0.079}}}, "ground_state": {"method": "r²SCAN", "program": "our DFT code", "energy_above_hull_meV_per_atom": 52, "magnetic_order": "none"}, "repeats": [{"of": "a calculation of field gradients", "report": ["Electric field gradients at B, by VASP in r²SCAN, for the crystal at rest. Vzz is the tensor's principal value of largest size, in 10²¹ V/m², and η its asymmetry. C_Q is the size of eQVzz/h, for ¹¹B, which has spin 3/2 and Q = +40.59 mb. Every atom is held where it was in our DFT code's calculation of the field gradients.", "B1: Vzz = −0.25 along a and η = 0.47, so ¹¹B has C_Q = 0.241 MHz and its NQR line at 0.125 MHz.", "B2: Vzz = ±0.123 and η = 1.00, so ¹¹B has C_Q = 0.121 MHz and its NQR line at 0.069 MHz.", "Of these sites B1 counts, since its gradient is the largest.", "Vzz at other sites: V −0.93, Mo +4.40.", "In our tests in r²SCAN, gradients of under 10²¹ V/m² differed between the two codes by 0.09 × 10²¹ or more at one site in ten.", "The number of sites follows from the structure, which the repeat holds, so it isn't checked."]}], "notes_on_the_results": {"notes": ["By Löwdin's projections, B1's p orbital along the axis of Vzz holds 0.92 electrons, and the two across it 0.89 each on average; B2's p orbital along the axis of Vzz holds 0.84 electrons, and the two across it 0.89 each on average. These counts move charge from anions to cations, so they compare only between sites with like neighbours, and to about 0.03 electron. In our tests an imbalance of under 0.2 electron followed the gradient poorly.", "At V and Mo, a coarser mesh of k-points may change the gradient by up to a quarter, or by 0.04 × 10²¹ V/m² where it is small.", "Where the asymmetry is near 1, Vzz's sign and axis say little."]}, "run_times": {"this_property": ["Our DFT code, r²SCAN single point with electric field gradients, 2 runs (7 atoms): 7 s (3,087 k-points) and 13 s (6,561 k-points) on 16 vCPUs (AMD EPYC).", "Our DFT code, r²SCAN single point (7 atoms, 1,600 k-points): 18 s on 4 vCPUs (AMD EPYC).", "Together these used 6.5 vCPU-minutes."]}}